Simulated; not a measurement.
{"formula": "WSi2", "space_group": "I4/mmm", "property": "surface energy and work function", "of": {"face": "(1 0 1)", "termination": "Si, with W at 0.99 Å beneath it as cut"}, "method": {"name": "r²SCAN on a slab", "program": "dft", "known_error": "In our r²SCAN tests, work functions were 0.2 eV too low on average and up to 0.7 (37 faces of 16 crystals), and five elements' mean surface energies within 21% of measurement; compounds' are untested."}, "notes": ["The surface stress is rough: in our test on one face of a metal, it went from 0.8 to 1.9 N/m with the mesh and the thickness.", "The slab is bare and stoichiometric. A learned potential (PET-OMat) chose its cut and starting positions, from which r²SCAN relaxed it. A reconstruction may have been missed, and no other thickness was tried.", "The values leave out spin–orbit coupling."], "caution": "The crystal's structure or ground state is in some doubt; see the notes after the results.", "values": {"surface_energy_J_per_m2": 2.27, "work_function_eV": 5.12, "tensile_surface_stress_averaged_over_directions_N_per_m": 1.4, "outer_atoms_move_out_from_slab_middle_A": {"Si": -0.12}}, "measured": ["Measured on WSi2 (I4/mmm): work function 4.62 eV.", "Measured on WSi2 (I4/mmm): work function 4.7 eV (300 K)."], "structure": {"cell": {"a": 3.212, "c": 7.803}, "sites": [["W", "2a", 0, 0, 0], ["Si", "4e", 0, 0, 0.3349]], "relaxed_in": "r²SCAN", "starting_structure": "a measured one from the Crystallography Open Database", "slab": {"atoms": 15, "thickness_A": 14.8, "surface_cell": {"a": 3.21, "b": 4.51, "gamma": 110.8}}}, "ground_state": {"method": "r²SCAN", "program": "dft", "energy_above_hull_meV_per_atom": 0, "magnetic_order": "none"}, "notes_on_the_results": {"notes": ["The cut breaks 29.5 W–Si (2.61 Å), 22.1 Si–Si (2.58 to 2.63 Å) and 7.4 W–W (3.21 Å) bonds per nm², for the two new faces together.", "The remaining notes are on the crystal's structure and ground state.", "Learned potentials relaxed some other structures of this formula and put them higher, and DFT didn't calculate them, so one may still be lower."]}, "run_times": {"this_property": ["The learned potential PET-OMat, screening and relaxations of candidate slabs, 3 runs (at most 112 atoms): from 15 s (1 face) to 67 s (12 faces) on 16 vCPUs, summing to 1.7 min.", "r²SCAN relaxation in a fixed cell, 3 runs (cell with vacuum): from 18 s (12 atoms, 144 k-points, 4 steps) to 1.7 min (21 atoms, 64 k-points, 5 steps) on 16 vCPUs, summing to 2.3 min.", "r²SCAN single point, 2 runs (cell with vacuum): 8 s (15 atoms, 289 k-points) and 14 s (21 atoms, 144 k-points) on 16 vCPUs (AMD EPYC).", "r²SCAN single point, 4 runs: from 4 s (3 atoms, 17×17×17 k-mesh) to 14 s (12 atoms, 289 k-points, cell with vacuum) on 4 vCPUs (AMD EPYC), summing to 43 s.", "Together these used 73 vCPU-minutes.", "These runs were for 3 cuts of its faces together."]}}